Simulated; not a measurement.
{"formula": "BaInAlTe4", "space_group": "P4/nbm", "property": "band gap under pressure", "method": {"name": "r²SCAN+rVV10, from cells of slightly less and more volume with the shape and atoms relaxed, at 0 K", "program": "dft", "known_error": "In our tests of r²SCAN on nine mostly stiff crystals without moments, the gap's dE/d ln V was on average 1.0 eV from the measured one and its dE/dP 7 meV per GPa, though a soft crystal's error per GPa can be many times that."}, "notes": ["The slopes leave out spin–orbit coupling, which can change them.", "The remaining notes are on the crystal's structure and ground state.", "The gap in r²SCAN+rVV10 is typically 20 to 30% too narrow, by our tests.", "With spin–orbit coupling a gap in r²SCAN+rVV10 is usually too narrow, so it needn't be nearer the real one than the gap without."], "caution": "Some of these results are doubtful; see the notes after them.", "values": {"gap_slope_with_pressure_meV_per_GPa": -10.0, "gap_slope_with_log_volume_eV": 0.24, "least_direct_gap_slope_with_log_volume_eV": -0.03, "hydrostatic_bulk_modulus_GPa": 24.0}, "structure": {"origin_choice": 2, "cell": {"a": 8.606, "c": 7.01}, "sites": [["Ba", "2a", 0.25, 0.25, 0], ["In", "2d", 0.75, 0.25, 0.5], ["Al", "2c", 0.75, 0.25, 0], ["Te", "8m", 0.0786, 0.9214, 0.2345]], "relaxed_in": "r²SCAN+rVV10", "starting_structure": "a calculated one, made by putting other elements into a structure from the Materials Project or the Crystallography Open Database and relaxing it with the learned potential PET-OMat"}, "ground_state": {"method": "r²SCAN+rVV10", "program": "dft", "energy_above_hull_meV_per_atom": 3, "band_gap_eV": 1.3, "band_gap_with_spin_orbit_eV": 1.04, "magnetic_order": "none"}, "notes_on_the_results": {"notes": ["With 2% less and more volume (steps of 0.02 in ln V), and the shape and atoms relaxed, the pressure changes by +0.50 and −0.46 GPa, which is a bulk modulus of 24.0 GPa. Each 1% of volume changes a by 0.39% and c by 0.22%.", "The r²SCAN+rVV10 gap changes by −4 meV when squeezed and by +6 meV when stretched, so dE/d ln V is 0.24 eV and dE/dP is −10.0 meV per GPa.", "The least direct gap changes by 0 meV when squeezed and by −1 meV when stretched, so its dE/d ln V is −0.03 eV and its dE/dP is 1.2 meV per GPa.", "A slope of under 1 eV in the volume is within the method's error, so even its sign is unsure."]}, "run_times": {"this_property": ["r²SCAN+rVV10 relaxation in a fixed cell, 3 runs (14 atoms, 72 k-points): from 50 s (3 steps) to 69 s (4 steps) on 4 vCPUs (Intel Xeon 6975P-C), summing to 3.0 min.", "r²SCAN+rVV10 relaxation in a fixed cell, 2 runs (14 atoms, 72 k-points, 2 steps): 9 to 15 s each on 16 vCPUs (AMD EPYC).", "r²SCAN+rVV10 single point with band energies, 3 runs (14 atoms, 16 k-points): from 7 s to 8 s (both of those: bands at 26 k-points) on 16 vCPUs, summing to 23 s.", "Together these used 24 vCPU-minutes."]}}